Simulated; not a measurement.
{"formula": "In3AsTe3", "space_group": "Cm", "property": "infrared spectrum", "method": {"name": "r²SCAN+rVV10, from the harmonic vibrations at Γ and the Born charges, with the response to a field in r²SCAN", "program": "dft", "known_error": "In our tests of r²SCAN on 200 measured infrared and Raman lines of 41 crystals, half of the frequencies were within 1.6% and nine in ten within 7%, soft ones worst, but no intensity was compared with a measurement."}, "notes": ["By symmetry, the optical modes are 12A′ + 6A″, seen in both Raman and infrared spectra.", "Only a few kinds of bond are examined in naming a mode's motion, so it may also stretch others.", "The lines are at their harmonic, transverse frequencies. Stability away from Γ wasn't calculated. Intensities are areas, averaged over directions and for a mole of the formula as it's written. A relative one has the largest as 100. Brackets give the direction of the field that is absorbed. Only the main shares of the kinetic energy are given.", "The remaining notes are on the crystal's structure and ground state.", "The ground state's two gaps alone don't show whether spin–orbit coupling has inverted the bands."], "caution": "Some of these results are doubtful; see the notes after them.", "values": {"infrared_active_lines": 18, "strongest_line_cm-1": null}, "structure": {"cell": {"a": 14.467, "b": 4.343, "c": 7.574, "beta": 99.51}, "sites": [["In", "2a", 0, 0, 0], ["In", "2a", 0.2426, 0, 0.774], ["In", "2a", 0.4942, 0, 0.5207], ["As", "2a", 0.4293, 0, 0.8245], ["Te", "2a", 0.1902, 0, 0.1027], ["Te", "2a", 0.6894, 0, 0.5347], ["Te", "2a", 0.9116, 0, 0.3126]], "relaxed_in": "r²SCAN+rVV10", "starting_structure": "a calculated one, made by putting other elements into a structure from the Materials Project or the Crystallography Open Database and relaxing it with the learned potential PET-OMat"}, "ground_state": {"method": "r²SCAN+rVV10", "program": "dft", "energy_above_hull_meV_per_atom": 9, "magnetic_order": "none"}, "notes_on_the_results": {"notes": ["In r²SCAN+rVV10 the least direct gap is only 0.11 eV, under our limit of 0.3 eV, below which the response to a field may not be converged. So the spectrum's numbers are only as calculated, and none but the number of lines counts as a value.", "The second strongest line, at 201 cm⁻¹, is 95% as strong as the strongest, so a small error could make them change places.", "The Born charges, as means over directions and each element's atoms, are 2.71 for In, −2.40 for As and −1.91 for Te. A line's dipole needn't follow from the mean Born charges, since their principal values run from −2.85 to −0.61 for Te.", "The highest longitudinal wave lies at 224 cm⁻¹.", "Spin–orbit coupling may invert the bands, and these values, which leave it out, could then be far off.", "The remaining notes are on the crystal's structure and ground state.", "In r²SCAN+rVV10, a gap as narrow as this crystal's is often half the real one, or less."]}, "run_times": {"this_property": ["r²SCAN+rVV10 finite-difference Γ-point phonons with their ground state (7 atoms, 160 k-points): 2.4 min on 16 vCPUs (AMD EPYC).", "r²SCAN DFPT permittivity and Born charges with their ground state (7 atoms, 160 k-points, 1,280-point k-mesh for the density and further k-points of its own for the field's response): 3.8 min on 16 vCPUs (AMD EPYC).", "Together these used 99 vCPU-minutes."]}}